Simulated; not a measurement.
{"series": "Ions by the loss of Cl from SiClₙ(OMe), in the gas", "what_changes": "the number of Cl ligands, n", "about": "These values are gathered from the members' own records, and the series may have further members that aren't given here. A pair of members is compared in the methods that have both. The methods disagree on it if two put it in opposite orders, each by more than any stated margin, and it's otherwise too close to tell if one is within that margin. Signs are counted likewise. A percentage is null where the mean size is within the margin. Agreement between methods doesn't show that they're right.", "quantities": [{"quantity": "the threshold at 0 K of dissociative attachment, with the electron on what is lost, in eV", "methods_and_checks": ["A threshold is the least energy that an electron has to bring for the parts at rest, with no barrier or resonance calculated, and a negative one means that the step gives out energy. Single points in PySCF, in a triple-zeta basis with diffuse functions (quadruple zeta for CCSD(T)), on ωB97X-D3(BJ) structures, with a shared spin–orbit shift and, unless the value is vertical, zero-point energy. A member may never have been made. Each ion has the lowest form that any start reached. Other isomers weren't searched for, and may lie lower. Thresholds of attachment aren't checked against measurements."], "members": [{"member": "e⁻ + SiCl(OMe) → Si(OMe) + Cl⁻", "ωB97M-V": 1.17, "PBE0-D3(BJ)": 1.08, "r²SCAN-D4": 1.06, "B2GP-PLYP-D3(BJ)": 1.08, "CCSD(T)": 1.09}, {"member": "e⁻ + SiCl2(OMe) → SiCl(OMe) + Cl⁻", "ωB97M-V": -1.03, "PBE0-D3(BJ)": -0.67, "r²SCAN-D4": -0.57, "B2GP-PLYP-D3(BJ)": -0.82, "CCSD(T)": -0.89}, {"member": "e⁻ + SiCl3(OMe) → SiCl2(OMe) + Cl⁻", "ωB97M-V": 1.31, "PBE0-D3(BJ)": 1.18, "r²SCAN-D4": 1.11, "B2GP-PLYP-D3(BJ)": 1.24, "CCSD(T)": 1.31}], "agreement": {"margin": 0.05, "all methods": {"on_each_member's_sign": {"agree": 3, "disagree": 0}, "on_each_pair's_order": {"agree": 2, "disagree": 0, "too_close_to_tell": 1}}, "PBE0-D3(BJ) against ωB97M-V": {"on_each_member's_sign": {"agree": 3, "disagree": 0}, "on_each_pair's_order": {"agree": 3, "disagree": 0}, "mean_difference": 0.0467, "mean_absolute_difference_as_percent_of_the_mean_size": 16.5, "mean_absolute_difference_in_changes_between_members_as_percent_of_their_mean_size": 20.9}, "r²SCAN-D4 against ωB97M-V": {"on_each_member's_sign": {"agree": 3, "disagree": 0}, "on_each_pair's_order": {"agree": 2, "disagree": 0, "too_close_to_tell": 1}, "mean_difference": 0.05, "mean_absolute_difference_as_percent_of_the_mean_size": 21.9, "mean_absolute_difference_in_changes_between_members_as_percent_of_their_mean_size": 28.2}, "B2GP-PLYP-D3(BJ) against ωB97M-V": {"on_each_member's_sign": {"agree": 3, "disagree": 0}, "on_each_pair's_order": {"agree": 3, "disagree": 0}, "mean_difference": 0.0167, "mean_absolute_difference_as_percent_of_the_mean_size": 10.5, "mean_absolute_difference_in_changes_between_members_as_percent_of_their_mean_size": 12.8}, "CCSD(T) against ωB97M-V": {"on_each_member's_sign": {"agree": 3, "disagree": 0}, "on_each_pair's_order": {"agree": 3, "disagree": 0}, "mean_difference": 0.02, "mean_absolute_difference_as_percent_of_the_mean_size": 6.3, "mean_absolute_difference_in_changes_between_members_as_percent_of_their_mean_size": 9.4}}}, {"quantity": "the threshold at 0 K of dissociative ionisation, in eV", "methods_and_checks": ["A threshold is the least energy that an electron has to bring for the parts at rest, with no barrier or resonance calculated, and a negative one means that the step gives out energy. Single points in PySCF, in a triple-zeta basis with diffuse functions (quadruple zeta for CCSD(T)), on ωB97X-D3(BJ) structures, with a shared spin–orbit shift and, unless the value is vertical, zero-point energy. A member may never have been made. Each ion has the lowest form that any start reached. Other isomers weren't searched for, and may lie lower. The check that follows covers only the members that are marked as within it. On 16 measured thresholds of dissociative ionisation (of halomethanes, three hydrides and three carbonyls), ωB97M-V is off by a mean of 0.25 eV (2.1%), which passes the limit of 3% that was set beforehand, as do its trends."], "members": [{"member": "e⁻ + SiCl(OMe) → Si(OMe)⁺ + Cl + 2 e⁻", "ωB97M-V": 10.78, "PBE0-D3(BJ)": 10.95, "r²SCAN-D4": 11.0, "B2GP-PLYP-D3(BJ)": 10.74, "CCSD(T)": 10.82}, {"member": "e⁻ + SiCl2(OMe) → SiCl(OMe)⁺ + Cl + 2 e⁻", "ωB97M-V": 11.72, "PBE0-D3(BJ)": 11.83, "r²SCAN-D4": 11.84, "B2GP-PLYP-D3(BJ)": 11.69, "CCSD(T)": 11.79}, {"member": "e⁻ + SiCl3(OMe) → SiCl2(OMe)⁺ + Cl + 2 e⁻", "ωB97M-V": 12.04, "PBE0-D3(BJ)": 12.05, "r²SCAN-D4": 12.06, "B2GP-PLYP-D3(BJ)": 11.95, "CCSD(T)": 12.05}], "agreement": {"margin": 0.05, "all methods": {"on_each_member's_sign": {"agree": 3, "disagree": 0}, "on_each_pair's_order": {"agree": 3, "disagree": 0}}, "PBE0-D3(BJ) against ωB97M-V": {"on_each_member's_sign": {"agree": 3, "disagree": 0}, "on_each_pair's_order": {"agree": 3, "disagree": 0}, "mean_difference": 0.0967, "mean_absolute_difference_as_percent_of_the_mean_size": 0.8, "mean_absolute_difference_in_changes_between_members_as_percent_of_their_mean_size": 12.7}, "r²SCAN-D4 against ωB97M-V": {"on_each_member's_sign": {"agree": 3, "disagree": 0}, "on_each_pair's_order": {"agree": 3, "disagree": 0}, "mean_difference": 0.12, "mean_absolute_difference_as_percent_of_the_mean_size": 1.0, "mean_absolute_difference_in_changes_between_members_as_percent_of_their_mean_size": 15.9}, "B2GP-PLYP-D3(BJ) against ωB97M-V": {"on_each_member's_sign": {"agree": 3, "disagree": 0}, "on_each_pair's_order": {"agree": 3, "disagree": 0}, "mean_difference": -0.0533, "mean_absolute_difference_as_percent_of_the_mean_size": 0.5, "mean_absolute_difference_in_changes_between_members_as_percent_of_their_mean_size": 4.8}, "CCSD(T) against ωB97M-V": {"on_each_member's_sign": {"agree": 3, "disagree": 0}, "on_each_pair's_order": {"agree": 3, "disagree": 0}, "mean_difference": 0.04, "mean_absolute_difference_as_percent_of_the_mean_size": 0.3, "mean_absolute_difference_in_changes_between_members_as_percent_of_their_mean_size": 4.8}}}, {"quantity": "the threshold at 0 K of dissociative attachment, with the electron on what remains, in eV", "methods_and_checks": ["A threshold is the least energy that an electron has to bring for the parts at rest, with no barrier or resonance calculated, and a negative one means that the step gives out energy. Single points in PySCF, in a triple-zeta basis with diffuse functions (quadruple zeta for CCSD(T)), on ωB97X-D3(BJ) structures, with a shared spin–orbit shift and, unless the value is vertical, zero-point energy. A member may never have been made. Each ion has the lowest form that any start reached. Other isomers weren't searched for, and may lie lower. Thresholds of attachment aren't checked against measurements."], "members": [{"member": "e⁻ + SiCl(OMe) → Si(OMe)⁻ + Cl", "ωB97M-V": 4.39, "PBE0-D3(BJ)": 4.03, "r²SCAN-D4": 3.99, "B2GP-PLYP-D3(BJ)": 4.2, "CCSD(T)": 4.16}, {"member": "e⁻ + SiCl2(OMe) → SiCl(OMe)⁻ + Cl", "ωB97M-V": 2.23, "PBE0-D3(BJ)": 2.3, "r²SCAN-D4": 2.4, "B2GP-PLYP-D3(BJ)": 2.29, "CCSD(T)": 2.23}, {"member": "e⁻ + SiCl3(OMe) → SiCl2(OMe)⁻ + Cl", "ωB97M-V": 2.21, "PBE0-D3(BJ)": 2.26, "r²SCAN-D4": 2.35, "B2GP-PLYP-D3(BJ)": 2.26, "CCSD(T)": 2.27}], "agreement": {"margin": 0.05, "all methods": {"on_each_member's_sign": {"agree": 3, "disagree": 0}, "on_each_pair's_order": {"agree": 2, "disagree": 0, "too_close_to_tell": 1}}, "PBE0-D3(BJ) against ωB97M-V": {"on_each_member's_sign": {"agree": 3, "disagree": 0}, "on_each_pair's_order": {"agree": 2, "disagree": 0, "too_close_to_tell": 1}, "mean_difference": -0.08, "mean_absolute_difference_as_percent_of_the_mean_size": 5.4, "mean_absolute_difference_in_changes_between_members_as_percent_of_their_mean_size": 19.7}, "r²SCAN-D4 against ωB97M-V": {"on_each_member's_sign": {"agree": 3, "disagree": 0}, "on_each_pair's_order": {"agree": 2, "disagree": 0, "too_close_to_tell": 1}, "mean_difference": -0.03, "mean_absolute_difference_as_percent_of_the_mean_size": 8.0, "mean_absolute_difference_in_changes_between_members_as_percent_of_their_mean_size": 26.1}, "B2GP-PLYP-D3(BJ) against ωB97M-V": {"on_each_member's_sign": {"agree": 3, "disagree": 0}, "on_each_pair's_order": {"agree": 2, "disagree": 0, "too_close_to_tell": 1}, "mean_difference": -0.0267, "mean_absolute_difference_as_percent_of_the_mean_size": 3.4, "mean_absolute_difference_in_changes_between_members_as_percent_of_their_mean_size": 11.5}, "CCSD(T) against ωB97M-V": {"on_each_member's_sign": {"agree": 3, "disagree": 0}, "on_each_pair's_order": {"agree": 2, "disagree": 0, "too_close_to_tell": 1}, "mean_difference": -0.0567, "mean_absolute_difference_as_percent_of_the_mean_size": 3.3, "mean_absolute_difference_in_changes_between_members_as_percent_of_their_mean_size": 13.3}}}]}